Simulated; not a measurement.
{"formula": "KCaBiBr6", "space_group": "P-31c", "property": "refractive index and optical absorption", "method": {"name": "r²SCAN+rVV10 by independent particles, moved to HSE06's gap, without excitons, local fields, phonons or spin–orbit coupling", "program": "dft", "known_error": "In our tests on 54 crystals with direct gaps over 1.2 eV, it missed the refractive index measured below the gap by 3% on average, while Abbe numbers were about a quarter too high, and absorption near the edge was often only half the measured."}, "notes": ["If p, d or f levels of Bi form a band edge, spin–orbit coupling mixes them, which can brighten a weak or forbidden transition, though not one that parity forbids.", "The onsets share the error of HSE06's gap. In our tests on 56 compounds of Tl, Pb or Bi, HSE06 without spin–orbit coupling missed the measured gap by 0.5 eV on average, and was usually too wide.", "Coordinates of k are in the reciprocal axes of the conventional cell.", "The remaining notes are on the crystal's structure and ground state.", "Without spin–orbit coupling, the gap in r²SCAN+rVV10 of a compound of Pb, Bi or Po can be far wider than the real one, as it is in PbTe and Bi₂Te₃.", "With spin–orbit coupling a gap in r²SCAN+rVV10 is usually too narrow, so it needn't be nearer the real one than the gap without."], "caution": "Some of these results are doubtful; see the notes after them.", "values": {"refractive_index_at_long_wavelengths": 1.92, "electronic_permittivity": 3.69, "refractive_index_at_589_nm": 1.99, "refractive_index_at_589_nm_by_polarisation": {"across c": 2.0, "along c": 1.98}, "birefringence_at_long_wavelengths": 0.021, "birefringence_at_589_nm": 0.025, "abbe_number": 17, "onset_of_direct_absorption_at_1_per_μm_eV": 4.67, "onset_above_band_gap_eV": 0.05, "onset_of_direct_absorption_at_10_per_μm_eV": 4.67, "direct_absorption_at_589_nm_per_μm": 0, "efficiency_of_an_ideal_solar_cell_0.5_μm_thick_by_direct_absorption_percent": 0.0}, "structure": {"cell": {"a": 7.405, "c": 13.675}, "sites": [["K", "2b", 0, 0, 0], ["Ca", "2c", "1/3", "2/3", 0.25], ["Bi", "2d", "2/3", "1/3", 0.25], ["Br", "12i", 0.0017, 0.3671, 0.6293]], "relaxed_in": "r²SCAN+rVV10", "starting_structure": "a calculated one from the Alexandria database"}, "ground_state": {"method": "r²SCAN+rVV10", "program": "dft", "energy_above_hull_meV_per_atom": 13, "magnetic_order": "none"}, "notes_on_the_results": {"notes": ["Every transition is moved up by 0.50 eV, which makes the least direct gap 4.67 eV, as in HSE06. The band gap in HSE06 is 4.62 eV, and without phonons nothing is absorbed between the two.", "The transition across r²SCAN+rVV10's least direct gap, at a point near k = (0.26, 0.2, 0), is weak: its Kane energy 2|p|²/m is 0.91 eV, as a mean over polarisations (1.1 across c and 0.56 along c). The first transition at that point whose mean Kane energy is 1 eV or more lies 0.07 eV higher. But absorption is strong just above that gap, so the transition across the least direct gap doesn't describe the edge.", "Up to 12 eV, the mean ε₂, smoothed by 0.1 eV, has peaks of 8.8 at 4.9 eV, 8.3 at 5.7 eV, 2.8 at 7.7 eV and 3.8 at 9.4 eV.", "Spin–orbit coupling, which is left out, narrows the least direct gap by 1.22 eV, and may move the onsets by as much."]}, "run_times": {"this_property": ["HSE06 single point with band energies (18 atoms, 12 k-points, bands at 5 k-points): 61 s on 16 vCPUs (Intel Xeon).", "r²SCAN+rVV10 single point with independent-particle optics (18 atoms, 32 k-points, 196 bands, k·p interpolation between the k-points): 1.7 min on 4 vCPUs (Intel Xeon).", "r²SCAN+rVV10 single point with independent-particle optics (18 atoms, 32 k-points, 1 k-point for the optics, 61 empty bands): 63 s on 4 vCPUs (Intel Xeon).", "Together these used 27 vCPU-minutes."]}}